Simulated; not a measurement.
{"formula": "Na3Sc3SnO8", "space_group": "R-3m", "property": "spin–orbit splittings at the band edges", "method": {"name": "r²SCAN with spin–orbit coupling", "program": "dft", "known_error": "In our tests on 11 semiconductors with no atom heavier than tellurium, r²SCAN's split-off energies were typically 5% under the measured ones (in Carrier and Wei, arXiv:cond-mat/0403409), while its gaps are usually too narrow, and its spin splittings have had only one test against measurement (Sakano et al., arXiv:1205.3005)."}, "notes": ["The bands, and so the gap, were made self-consistent with spin–orbit coupling, with no atom moved.", "The crystal has an inversion, which with time reversal keeps every level twofold, so no band's spins are split.", "Coordinates of k are in the reciprocal axes of the conventional cell.", "The remaining notes are on the crystal's structure and ground state.", "The gap in r²SCAN is typically 20 to 30% too narrow, by our tests."], "structure": {"cell": {"a": 6.317, "c": 16.408}, "sites": [["Na", "9d", 0.5, 0, 0.5], ["Sc", "9e", 0.5, 0, 0], ["Sn", "3a", 0, 0, 0], ["O", "6c", 0, 0, 0.2675], ["O", "18h", 0.1619, 0.8381, 0.0661]], "relaxed_in": "r²SCAN", "starting_structure": "a calculated one from the Alexandria database"}, "values": {"r²SCAN_gap_without_the_coupling_eV": 4.0, "r²SCAN_gap_with_the_coupling_eV": 4.0, "valence_top_at": "zone-boundary point k = (0, 0.5, 1)", "conduction_bottom_at": "Γ", "valence_spin_splitting_meV": 0, "valence_spin_splitting_coefficient_α_eV_Å": 0, "conduction_spin_splitting_meV": 0, "conduction_spin_splitting_coefficient_α_eV_Å": 0}, "ground_state": {"method": "r²SCAN", "program": "dft", "energy_above_hull_meV_per_atom": 49, "magnetic_order": "none"}, "notes_on_the_results": {"notes": ["Without the coupling, neither edge is a threefold level that lies clear of the other bands, so no split-off energy is given."]}, "run_times": {"this_property": ["r²SCAN+SOC single point with band energies (15 atoms, 4×4×4 k-mesh, with a search for the band edges over many further k-points): 9 s on 16 vCPUs (Intel Xeon)."]}}